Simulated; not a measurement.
{"formula": "SrRu2Ga2C", "space_group": "P4/mmm", "property": "optical response and colour of a metal", "method": {"name": "r²SCAN", "program": "dft", "known_error": "In our tests on 21 metals, its reflectance near 633 nm missed the measured one by 4 percentage points in the median, but by 19 to 28 in copper, TiN and AuAl₂, and in an earlier test by 38 in VN."}, "notes": ["The spectrum is that of independent particles, without local fields or spin–orbit coupling. The free electrons' damping isn't calculated, but taken as 0.1 eV. The transitions between bands are smeared by 0.1 eV, and their lifetimes, which would smooth peaks and dips, are left out.", "A reflectance is a flat surface's at normal incidence, and the colour is that of its mirror reflection in daylight. They and ε are means over polarisations. The film is free-standing and has that mean ε, and the sunlight is AM1.5G. The sphere is far smaller than the wavelength, and a value for a range is a mean over photon energy.", "The lowest plasmon is taken as the first energy at which ε₁ rises through zero with an ε₂ under 2, or under 5 if that zero is sharp. The strongest peak of energy loss can lie far higher. Over 8 eV ε₁ often grazes zero, so the plasmon can be many eV wide, and another zero could have counted. Its energy hasn't been tested against measurement."], "structure": {"cell": {"a": 4.1, "c": 5.77}, "sites": [["Sr", "1a", 0, 0, 0], ["Ru", "2e", 0, 0.5, 0.5], ["Ga", "2h", 0.5, 0.5, 0.2282], ["C", "1b", 0, 0, 0.5]], "relaxed_in": "r²SCAN", "starting_structure": "a calculated one, made by putting other elements into a structure from the Materials Project or the Crystallography Open Database and relaxing it with the learned potential PET-OMat"}, "values": {"unscreened_plasma_energy_of_free_electrons_eV": 3.3, "least_unscreened_plasma_energy_over_polarisations_eV": 3.14, "polarisation_of_plasmon_and_onset": "none, as they are those of the mean ε", "lowest_plasmon_eV": 15.14, "interband_onset_eV": null, "reflectance_percent": {"450 nm": 42, "550 nm": 47, "633 nm": 53, "650 nm": 54}, "permittivity_at_633_nm": {"ε1": -0.61, "ε2": 18}, "interband_ε2": {"0.5 eV": 11, "0.75 eV": 28, "1 eV": 36, "1.25 eV": 32, "1.5 eV": 22, "2 eV": 17, "3 eV": 11, "5 eV": 6.7}, "plasmonic_quality_−ε1/ε2_at_633_nm": 0.03, "colour_CIELAB": {"L*": 75, "a*": 3, "b*": 6, "C*": 6}, "sunlight_absorbed_by_an_opaque_piece_percent": 48, "daylight_through_a_10_nm_film_percent": 30, "width_of_hyperbolic_range_eV": 0.0, "absorption_of_a_small_sphere_in_water_um2_per_um3": {"400 to 700 nm": 17, "700 to 1350 nm": 5.3}, "mean_interband_ε2_from_800_to_2500_nm": 28}, "ground_state": {"method": "r²SCAN", "program": "dft", "energy_above_hull_meV_per_atom": 0, "magnetic_order": "none"}, "notes_on_the_results": {"notes": ["The free electrons' plasma energy is 3.30 eV (3.4 across c and 3.1 along c). The mean ε₁ first rises through zero at 0.50 eV, but with an ε₂ of 20 that is too damped to count as a plasmon. The lowest zero that is sharp, or has little loss, is the plasmon at 15.14 eV.", "Up to 8 eV, the mean ε₂ of the transitions between bands has local peaks of 37 at 1.1 eV and 15 at 4.1 eV. It is already over 1 at 0.3 eV, the lowest energy that is looked at, so no onset is given. A clear window, in which it stays under 1 just above the plasmon, is looked for only where the plasmon lies under 5 eV.", "At 633 nm, depending on the polarisation, it reflects 52% across c and 55% along c, a contrast of 4 points by the unrounded values.", "Between 0.5 and 5 eV, a small sphere of it in water absorbs with its most prominent peak at 3.16 eV, where its cross-section for each volume is 27 μm² per μm³ and ε is 1.2 + 8.2i for the polarisation that absorbs most. By 5 eV that cross-section has risen further, to 79. The sphere's plasmon needs ε₁ near −3.5 and a small ε₂.", "From 1.47 eV to 2.51 eV, ε₁ is negative for one polarisation and positive for another, and that is the widest of several such stretches. But to count as hyperbolic it has to be larger in size than ε₂ in both, and no such range is 0.05 eV wide. Within that stretch it comes nearest at 2.32 eV, where ε is 2.9 + 14i across c and −2.2 + 14i along c."]}, "run_times": {"this_property": ["r²SCAN single point with independent-particle optics (6 atoms, 640 k-points, 45 empty bands, k·p interpolation between the k-points): 9.0 min on 4 vCPUs (AMD EPYC)."]}}